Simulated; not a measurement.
{"formula": "Mg2Ge3O8", "space_group": "C2/m", "property": "point defect", "of": {"defect": "Mg on Ge's site", "site": ["Ge", "2a", 0, 0, 0]}, "method": {"name": "r²SCAN supercell at one k-point, searched from several starting structures in PBEsol, corrected for its size, and set against HSE06's band edges", "program": "VASP 6.6.1, with our DFT code for the band edges and the permittivity, and pydefect 0.10.1 for the correction", "known_error": "This sort of defect wasn't checked systematically, but donors' levels deeper than 0.1 eV were 0.4 eV from measured ones on average, and anion vacancies' 0.6 eV, and localised holes were up to 0.8 eV too deep; formation energies were 0.5 eV off for Schottky and Frenkel pairs, nearly all in halides, and a like calculation of neutral oxygen vacancies was 0.8 eV off."}, "notes": ["Charges from 0 to −2 were calculated, in a supercell of 78 atoms whose images lie 9.8 Å apart. There, at one mean-value k-point, away from Γ, VASP relaxed eleven defect structures with PBEsol, and then, with r²SCAN, the best at each charge that the defect held. A relaxation stops, often at its first step in the second functional, once it is predicted to gain under 4 meV more in the first or 8 meV in the second, and that gain is counted. One that runs out of steps may have up to 50 meV left. The size correction (after Kumagai and Oba) uses a static permittivity of 7.5 to 10.8 by axis. Of two sites it is on the one that is lowest at a charge of −2, by 0.19 eV in PBEsol. Its other charges were started only there, and on another site its levels may differ.", "The remaining notes are on the crystal's structure and ground state.", "The gap in r²SCAN is typically 20 to 30% too narrow, by our tests."], "caution": "Some of these results are doubtful; see the notes after them.", "values": {"host_band_gap_eV": 5.32, "stable_charges": [0, -1, -2], "further_charges_may_be_stable": true, "transition_levels": [{"charges": "0/-1", "above_valence_band_eV": null, "below_conduction_band_eV": null}, {"charges": "-1/-2", "above_valence_band_eV": 2.08, "below_conduction_band_eV": 3.24, "kind": "hole localised at the defect"}], "formation_energy_with_fermi_level_at_valence_band_top_eV": {"0": null, "-1": 5.4, "-2": 7.47}, "formation_energy_with_fermi_level_in_mid_gap_eV": 2.16, "growth_for_these_energies": {"favours_the_defect": "most", "chemical_potentials_from_elements_at_0_K_eV": {"Mg": -5.2, "Ge": -3.25}, "in_equilibrium_with": ["the phases into which the crystal would decompose, in its place", "O₂ gas at 1000 K and 1 bar", "solid GeO₂ from the Materials Project", "solid MgGeO₃ from the Materials Project"]}, "opposite_growth": {"chemical_potentials_from_elements_at_0_K_eV": {"Mg": -3.58, "Ge": 0.0}, "in_equilibrium_with": ["the phases into which the crystal would decompose, in its place", "elemental Ge", "solid GeO₂ from the Materials Project", "solid MgGeO₃ from the Materials Project"], "adds_to_formation_energy_eV": 1.63}, "unpaired_electrons": {"-1": 1, "-2": 0}, "capture_of_a_carrier": {"charge_before": -1, "captures": "electron", "zero_phonon_line_eV": 3.24, "relaxation_energy_eV": 1.36, "mean_phonon_energy_meV": 61, "huang_rhys_factor": 22.2, "classical_barrier_to_nonradiative_capture_eV": 0.66, "emission_peak_if_radiative_eV": 1.89, "emission_width_at_300_K_eV": 0.74}}, "structure": {"cell": {"a": 9.912, "b": 5.691, "c": 4.882, "beta": 102.67}, "sites": [["Mg", "4i", 0.2874, 0, 0.8953], ["Ge", "2a", 0, 0, 0], ["Ge", "4h", 0, 0.2603, 0.5], ["O", "4i", 0.0999, 0, 0.3728], ["O", "4i", 0.3946, 0, 0.5992], ["O", "8j", 0.1135, 0.2262, 0.8697]], "relaxed_in": "r²SCAN", "starting_structure": "a calculated one from the Alexandria database"}, "ground_state": {"method": "r²SCAN", "program": "our DFT code", "energy_above_hull_meV_per_atom": 37, "magnetic_order": "none"}, "notes_on_the_results": {"notes": ["Aligned by the mean electrostatic potential, HSE06's valence-band top lies 0.87 eV below r²SCAN's, and its conduction-band bottom 0.32 eV above r²SCAN's, whose gap is 4.13 eV with the supercell's settings. Unless it is said below, a deep level stays put while those edges move, so its depth changes by that edge's shift.", "The level (0/−1) isn't given: a further hole may well be held like the one before it, but this method can't show how deeply. At the level (−1/−2) the hole is localised on a single O (one with 1 Ge and 3 Mg neighbours). Its energy is taken from the orbital that it empties, in the distorted cell with that orbital filled, since r²SCAN would spread it out, and moves with the valence-band top from r²SCAN to HSE06. It isn't known whether the defect can turn positive.", "At a charge of −2, it has 6 O at 1.99 to 2.05 Å, where Ge had 6 O at 1.87 to 1.91 Å. At a charge of −1 the defect has the localised hole. 63% of its orbital is on one O, with 22% on another O nearby. The first O's bond to Ge, of 1.85 Å, lengthens by 0.07 Å, and its 3 bonds to Mg, of 1.97 to 2.05 Å, lengthen by between 0.09 and 0.26 Å. The O moves 0.19 Å relative to those neighbours.", "At a charge of 0 it or the atoms near it can rearrange, but the best such structure that was found misses being stable by 0.55 eV where it comes nearest: it has 6 O at 1.90 to 2.10 Å, where Ge had 6 O at 1.87 to 1.91 Å, and lies 0.3 Å off the site.", "These energies put the crystal 37 meV per atom above its competing phases of other formulas, so it is taken as level with them, which narrows the chemical potentials' range or fixes them.", "At a charge of −1 the defect can capture an electron from the conduction-band bottom, which frees 3.24 eV. The atoms then move, by 2.1 amu^½ Å in mass-weighted distance, and give 1.36 eV to phonons, so the emission peaks at 1.89 eV. Of that relaxation, 0.37 eV is the correction for the cell's size, mostly for the ions' polarisation beyond it. The motion and its forces are only those within the cell. By the forces that set off that motion, the phonons' mean energy is 61 meV, and so the Huang–Rhys factor is 22. That makes the band 0.68 eV wide at half its height in the cold, and 0.74 eV at 300 K. The two states' parabolas cross 0.66 eV up, which is the classical barrier to capture without light. Any error in HSE06's gap passes into these energies. Stiff modes rule the phonons' mean energy, so the Huang–Rhys factor is a lower bound. In our tests in GaN, this method's emission peaks were 0.15 to 0.9 eV too low.", "These further numbers aren't settled. By r²SCAN's own states, at 0, −1 and −2, without the trapped one, (0/−2) lies 0.89 eV above the valence-band top, and the metastable (0/−1) lies 0.95 eV above the valence-band top. A carrier in a wide orbital is counted from its band edge there, and moves with it from r²SCAN to HSE06. The energy of so spread a hole depends on the cell. At its one k-point, the perfect crystal's highest filled level lies 0.07 eV below the valence-band top.", "By this method a hole also traps itself in the perfect crystal, by 0.92 eV, so no more than the rest of its depth binds it to the defect.", "These numbers aren't settled, and are only for information. With the Fermi level at the valence-band top, the formation energy came out at 5.15 eV or less at a charge of 0. A bound isn't a run's energy, but that of the next charge with a weakly bound carrier added.", "O₂ is taken as no richer than at 1000 K and 1 bar, and all else is at 0 K. With the Fermi level less than 1.58 eV below the conduction-band bottom its energy is below zero, so it would form until it had pushed the Fermi level back.", "Only the nearest neighbours are listed, so longer bonds may be left out. HSE06 often makes so wide a gap too narrow, by a few tenths of an eV or, in the widest, by over 2 eV, so levels may lie further from one edge or both than is given, and one just inside the true gap may be missed. The edges' error also passes into the formation energies of charged states, and of those with a shallow or localised carrier."]}, "run_times": {"this_property": ["Our DFT code, r²SCAN single point (13 atoms, 64 k-points): 5 s on 4 vCPUs (AMD EPYC 9R45).", "Our DFT code, HSE06 single point with band energies (13 atoms, 48 k-points, bands at 1 k-point): 29 s on 16 vCPUs (AMD EPYC).", "Our DFT code, r²SCAN single point with band energies (13 atoms, 150 k-points, bands at 4 k-points): 8 s on 4 vCPUs (Intel Xeon Platinum 8488C).", "Our DFT code, r²SCAN DFPT Γ-point phonons, permittivity and Born charges with their ground state (13 atoms, 64 k-points, further k-points of its own for the field's response): 82 s on 4 vCPUs (Intel Xeon Platinum 8259CL).", "pydefect, finite-size charge corrections, 17 runs: 2 to 3 s each on 4 vCPUs (AMD EPYC), summing to 43 s.", "Its runs, timed or not, include those on the perfect crystal, and any on an element, but not those behind its hull of competing phases."]}}